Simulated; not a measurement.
{"formula": "Ca3Mg2Cu2P4", "space_group": "P-3m1", "property": "lattice thermal conductivity", "of": {"temperature_K": 600}, "method": {"name": "the phonons' Boltzmann equation with three-phonon, four-phonon and isotope scattering, and wave-like tunnelling between branches, on forces from r²SCAN", "program": "The DFT code, phono3py 4.13 and FourPhonon 1.3, with our own scripts for the force constants", "known_error": "In our test of r²SCAN near 300 K on 44 crystals that are bonded in three dimensions, it lay typically 13% above single crystals' measured values and 50% above polycrystals', and one in ten was off by a factor of 2."}, "notes": ["The crystal is taken as perfectly ordered, and any mixing of its elements on one kind of site, as in a solid solution, would usually lower the conductivity, and greatly if their masses differ widely.", "The conductivity is a mean over directions, for the perfect lattice as it is at 0 K, whether or not that survives to this temperature.", "The force constants were fitted to the forces in 92 randomly displaced supercells, with Born charges found by perturbation theory with r²SCAN.", "The strongest bonds set the cubic forces' share, which says little of a loosely held atom.", "The carriers' medians are weighted by the heat that each mode carries, and that of the free path needn't be the product of the other two. These medians follow whichever modes still carry the heat, so more scattering can raise them.", "Branches are counted from the lowest at each wavevector.", "The phonons' mesh has 675 wavevectors, and a listed mode's share of the heat is that of all its equivalent wavevectors together. The modes nearest Γ also stand for the longer waves that the mesh misses, so their shares, and those of the lowest frequencies, depend on the mesh.", "Tunnelling between branches is in the conductivity, and is left out of the shares of the heat and of the medians.", "An element's sites are numbered in the order in which the structure lists them.", "Wavevectors q are in the reciprocal axes of the conventional cell."], "values": {"conductivity_W_per_m_K": 2.7, "conductivity_by_axis_W_per_m_K": {"a": 3.1, "b": 3.1, "c": 1.9}, "isotopically_pure_conductivity_W_per_m_K": 2.7, "conductivity_in_100_nm_grains_W_per_m_K": 2.2, "conductivity_by_axis_within_one_100_nm_grain_W_per_m_K": {"a": 2.6, "b": 2.6, "c": 1.4}, "frequency_below_which_heat_is_carried_in_100_nm_grains_cm-1": {"50%": 91, "90%": 184}, "percent_of_heat_by_the_lowest_three_branches_in_100_nm_grains": 48, "lattice_thermal_diffusivity_mm2_per_s": 1.3, "isochoric_heat_capacity_MJ_per_m3_K": 2.05, "heat_carriers": {"median_free_path_nm": 11, "median_speed_km_per_s": 3.1, "median_lifetime_ps": 3.8, "percent_of_heat_capacity_that_carries_half_the_heat": 1.5}, "frequency_below_which_heat_is_carried_cm-1": {"50%": 83, "90%": 171}, "percent_of_heat_by_frequency_cm-1": {"0 to 25": 2, "25 to 50": 27, "50 to 75": 16, "75 to 100": 19, "100 to 125": 15, "125 to 150": 7, "150 to 175": 5, "175 to 200": 3, "200 to 225": 2, "over 225": 5}, "percent_of_heat_by_branch": {"1": 17, "2": 17, "3": 21, "4": 7, "5": 9, "6": 5, "7 to 33": 25}, "modes_that_carry_the_most_heat": [{"branch": 3, "at": "q = (1/15, 0, 0)", "equivalent_wavevectors": 6, "frequency_cm-1": 43, "speed_km_per_s": 6.6, "lifetime_ps": 13, "percent_of_heat": 6.6}, {"branch": 3, "at": "q = (0, 0, 1/3)", "equivalent_wavevectors": 2, "frequency_cm-1": 42, "speed_km_per_s": 5.3, "lifetime_ps": 20, "percent_of_heat": 3.3}, {"branch": 1, "at": "q = (0, 1/15, 1/3)", "equivalent_wavevectors": 6, "frequency_cm-1": 36, "speed_km_per_s": 3.5, "lifetime_ps": 20, "percent_of_heat": 3.0}, {"branch": 1, "at": "q = (1/15, 0, 1/3)", "equivalent_wavevectors": 6, "frequency_cm-1": 36, "speed_km_per_s": 3.5, "lifetime_ps": 19, "percent_of_heat": 2.8}, {"branch": 2, "at": "q = (1/15, 0, 0)", "equivalent_wavevectors": 6, "frequency_cm-1": 26, "speed_km_per_s": 4.0, "lifetime_ps": 13, "percent_of_heat": 2.2}, {"branch": 5, "at": "q = (1/15, 1/15, 1/3)", "equivalent_wavevectors": 12, "frequency_cm-1": 83, "speed_km_per_s": 5.3, "lifetime_ps": 4.3, "percent_of_heat": 2.2}, {"branch": 1, "at": "q = (1/15, 0, 0)", "equivalent_wavevectors": 6, "frequency_cm-1": 24, "speed_km_per_s": 3.8, "lifetime_ps": 14, "percent_of_heat": 2.2}, {"branch": 3, "at": "q = (1/15, 1/15, 0)", "equivalent_wavevectors": 6, "frequency_cm-1": 71, "speed_km_per_s": 5.4, "lifetime_ps": 6.6, "percent_of_heat": 1.8}], "heat_capacity_weighted_anharmonic_linewidth_percent_of_frequency": 3.0, "cubic_forces_at_classical_thermal_displacements_percent_of_harmonic": 27, "four_phonon_percent_of_heat_carrying_phonons_scattering": 12, "tunnelling_percent_of_conductivity": 10}, "structure": {"cell": {"a": 4.104, "c": 14.827}, "sites": [["Ca", "1a", 0, 0, 0], ["Ca", "2c", 0, 0, 0.2617], ["Mg", "2d", "1/3", "2/3", 0.4369], ["Cu", "2d", "1/3", "2/3", 0.8685], ["P", "2d", "1/3", "2/3", 0.1309], ["P", "2d", "1/3", "2/3", 0.6175]], "relaxed_in": "r²SCAN", "starting_structure": "a calculated one, made by putting other elements into a structure from the Materials Project or the Crystallography Open Database and relaxing it with the learned potential PET-OMat"}, "ground_state": {"method": "r²SCAN", "program": "dft", "energy_above_hull_meV_per_atom": 16, "magnetic_order": "none"}, "notes_on_the_results": {"notes": ["The conductivity would be 13% higher without four-phonon scattering, and unchanged in the relaxation-time approximation.", "Our own correction for the longest sound waves, which phono3py's mesh samples poorly, gives 10% of the conductivity.", "The grains' walls are taken to scatter every phonon. The conductivity in grains includes 0.27 W/(m K) of tunnelling, which was calculated again with the walls' scattering added to the modes' widths. The values by axis within one grain include tunnelling.", "Tunnelling isn't calculated again for the mean values without four-phonon scattering and with one isotope of each element, but is held at 0.27 W/(m K).", "By the fitted force constants, the lowest optical mode at Γ is 76 cm⁻¹, moving the atoms mostly perpendicular to c, with 54% of its kinetic energy on Cu, 22% on Ca (22% on Ca2) and 22% on P (19% on P1); and the lowest mode of the waves that double the cell, at A, is 41 cm⁻¹, moving the atoms mostly perpendicular to c, with 48% of its kinetic energy on Cu, 29% on Ca (17% on Ca1 and 12% on Ca2) and 23% on P (21% on P1). A mode can be low because its atoms are heavy, so these shares needn't show which atom is held most loosely.", "A separate calculation of its harmonic spectrum, by frozen waves, found no imaginary mode at its own wavevectors.", "The remaining notes are on the crystal's structure and ground state.", "At its size, the gap in r²SCAN is typically 20 to 40% too narrow, by our tests, and can be under half the real one."]}, "run_times": {"this_property": ["Drawing of randomly displaced supercells: 1 s on 4 vCPUs (AMD EPYC).", "r²SCAN single point, 86 runs: from 8 s (33 atoms, 16 k-points) to 32 s (55 atoms, 24 k-points) on 16 vCPUs, summing to 22 min.", "r²SCAN single point, 10 runs (55 atoms, 4 k-points): 20 to 26 s each on 4 vCPUs (AMD EPYC), summing to 3.9 min.", "r²SCAN DFPT permittivity and Born charges with their ground state (11 atoms, 98 k-points, 576-point k-mesh for the density and further k-points of its own for the field's response): 52 s on 16 vCPUs (Intel Xeon).", "phono3py and FourPhonon, phonon Boltzmann transport with three-phonon scattering and randomly sampled four-phonon processes, after a fit of force constants to given forces (11 atoms, 675 three-phonon q-points): 2.6 min on 16 vCPUs (AMD EPYC).", "Together these used 7.0 vCPU-hours."]}}